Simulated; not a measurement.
{"formula": "MnN2Br2", "space_group": "C2/m", "property": "band gap", "method": {"name": "HSE06, without phonons or spin–orbit coupling", "program": "dft"}, "notes": ["Whether the gap is direct is judged in the zone of the magnetic cell, which is 4 times as large as the crystal's primitive cell and folds its bands.", "Excitations within a partly filled d shell can absorb light far below this gap.", "The remaining notes are on the crystal's structure and ground state.", "r²SCAN+rVV10 can choose the wrong magnetic order, or give one to a crystal that really has none."], "caution": "The crystal's structure or ground state is in some doubt; see the notes after the results.", "values": {"band_gap_eV": 4.67, "gap_type": "indirect", "least_direct_gap_eV": 4.7}, "structure": {"cell": {"a": 6.638, "b": 3.826, "c": 9.622, "beta": 97.59}, "sites": [["Mn", "2a", 0, 0, 0], ["N", "4i", 0.0554, 0, 0.4627], ["Br", "4i", 0.3631, 0, 0.1588]], "relaxed_in": "r²SCAN+rVV10", "starting_structure": "a calculated one from the Alexandria database"}, "ground_state": {"method": "r²SCAN+rVV10", "program": "dft", "energy_above_hull_meV_per_atom": 7, "band_gap_eV": 3.08, "magnetic_order": "antiferromagnetic"}, "notes_on_the_results": {"notes": ["The remaining notes are on the crystal's structure and ground state.", "In rougher runs, whose k-points may differ, another magnetic order lies only 0.7 meV per Mn above the one that is given, and has a gap in r²SCAN+rVV10 that is about 0.3 eV narrower.", "In its magnetic order, a distortion shifts atoms by up to 0.01 Å, which is averaged out in the structure that is given."], "on_the_method": {"known_error": "We have no test on such salts of divalent manganese, and in our tests on ten ionic halides without moments, to which it gave 4 to 6 eV, HSE06 was 1.1 to 2.6 eV narrower than the measured band gap."}}, "run_times": {"this_property": ["HSE06 single point with band energies (20 atoms, 12 k-points, bands at 11 k-points, spin-polarised): 64 s on 16 vCPUs (Intel Xeon)."]}}